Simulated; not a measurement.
{"title": "Selective deposition: binding and first reactions of SiH₄ [silane] on Ge(100)-(2×1), with one H on each dimer atom", "notation": "A star marks what is bound to the surface.", "series": [{"series": "Selective deposition: SiH₄ [silane] on each surface", "what_changes": "the surface"}, {"series": "Selective deposition: each precursor on Ge(100)-(2×1), with one H on each dimer atom", "what_changes": "the precursor"}], "method": {"slab": "The slab was cut from the bulk crystal, with 7 atomic layers and an H-capped back. The lowest 2 layers and their H are held. For this record DFT relaxed all but the 32 held atoms of the slab's 80 (Ge₅₆H₂₄), in a periodic cell of 11.31 by 11.31 Å at 90° (1.28 nm²) that is 27.5 Å high.", "dft": "Plane-wave PAW DFT, with a cutoff of 510 eV (around which the plane waves fade out), a 2×2 mesh of k-points shifted from Γ by 0.5 and 0.5 of a step, Gaussian smearing of 0.01 eV and a dipole correction. Each gas is one molecule in a box, at the same cutoff. Structures were converged on r²SCAN+rVV10's own forces, to 0.03 eV/Å unless a doubt says otherwise, by our optimiser, in which a learned potential only chooses the next point. Each energy is then a single point with a search for lower electronic states, magnetic ones included. The values in HSE06-D3(BJ), optB88-vdW, rev-vdW-DF2 and ωB97M-V are such single points on r²SCAN+rVV10's structures, and not those methods' own minima or saddles. ωB97M-V was run only where r²SCAN+rVV10 gives the slab a gap of over 1.2 eV in all the states concerned.", "search_for_poses": "Poses of the whole molecule were proposed by the learned potential PET-MAD-S 1.6.0 and another learned potential, from 208 starts and by brief heating. DFT relaxed 6 of the lowest. The bound state is the lowest that stayed whole, of those and of the reactions' own starts, and a lower one may exist.", "search_for_reactions": "The sorts of reaction were chosen by rule, from the molecule's groups and the face's sites. Each was searched with the potential PET-MAD (PET-MAD-S 1.6, learned from r²SCAN without spin), with D3(BJ) added, from many docked starts at a few sites of each kind and from the lowest poses, by climbing from half-made bonds and by driving them. A second search with a learned potential proposed further paths. DFT followed the likeliest paths of the likeliest sorts, going by their tops and by how firmly their products are held. A product is its own path's, and a lower one may lie at another site. A saddle has a negative curvature in DFT, and was followed down on both sides. No barrier was searched for between the gas, the bound state and a path's own start. A lower path, or another reaction altogether, may exist.", "warnings": "The optimiser's points go through the program's interface for dynamics, which can warn of a trajectory's energy whenever the search jumps to an unrelated structure. A real change of electronic state at a given structure shows against its single point, and is then listed as a doubt.", "states": "All of these are r²SCAN+rVV10's, unless a key names another method. An atom's number is its place in the cell, and a bonded neighbour is any atom within about 1.3 times the sum of the covalent radii, which at a saddle can be a mere contact. Energies count from the surface before the step, with any arriving gas far away. An imaginary wavenumber is from DFT's curvature along a direction that the optimiser's model gave, so its size is a lower limit. Bader's charges are left out where their basins were doubtful, and on a slab with covalent bonds between like atoms, where their signs can mislead. Löwdin's are on another scale, and are too positive by the electrons that their orbitals miss, as their mean shows. A slab's gap and edges are those of the whole thin slab at its k-points, surface states and underside included, so they aren't the material's own. Those points omit Γ, so they can overstate even the slab's gap, and serve only to compare states. Where a molecule has no bound empty level, its LUMO is a state of its box. The dipole is the whole cell's, and is positive where its positive end is on top. Lists of vibrations hold the other atoms still, and so can give a smaller imaginary one. Positions are those of the molecule and the atoms that hold it, with the vacuum along +z."}, "known_errors": ["This method's transition states missed our check against measurements: r²SCAN+rVV10 put 18 of 19, mostly of small molecules on silicon and metals, lower against the gas than experiments do, and was off by 0.38 eV on average (76% of their mean size, or 3.7 decades in a rate at 250 °C), and rev-vdW-DF2 by 0.30 eV (59%). A second check judged r²SCAN+rVV10's mean errors by pass marks that we fixed beforehand. Its measurements are mostly of small molecules, and its desorptions mostly of weakly bound ones, near 200 K. The 55 free-energy barriers to desorption from metals were 22% off, mostly too high, which passes, but is no better than guessing one value for all (rev-vdW-DF2 was 30% off, mostly too low, and misses). Without Au and Ag r²SCAN+rVV10's error is 32%, which would miss. The 31 on bare oxides and graphite were 18% off, which passes (rev-vdW-DF2 was 29% off, and misses). The 20 prefactors of desorption were 1.5 decades off, mostly too high, which only just passes, but is no better than guessing one value for all. The 16 free-energy barriers to a first reaction on metals were 26% off, mostly too low, which misses (rev-vdW-DF2 was 26% off, mostly too low, and misses). The 14 free-energy barriers to a layer's decomposition on metals were 51% off, mostly too high, which misses, and is no better than guessing one value for all (rev-vdW-DF2 was 50% off, and misses). The worst was four times too high, in a perfect layer that left its fragments no free site, and 3 more layers gave no value. The 10 chances that a precursor reacts at a collision were 4.2 decades off, too high in 8, which misses, and is no better than guessing one value for all (rev-vdW-DF2 was 4.0 decades off, too high in 8, and misses). About half of those references are our estimates from the dose that saturates a face, whereas the calculation is for its best site. The 12 chances that H₂ or CH₄ reacts at a collision with a metal were 1.6 decades off, too high in 12, which passes (rev-vdW-DF2 was 1.0 decades off, too high in 10, and passes). The 43 full layers' densities were 27% off, which misses. On metals the outcome was right for 42 of 43 molecules that react on heating, and 18 of 27 that leave whole, which misses. Another 5 of its slowest cases hadn't ended. No rate was checked for a precursor of Mo, Ru or Hf, on a native oxide, or for any precursor on a layer.", "In r²SCAN+rVV10, 39 bound states moved by 0.02 eV on average (1% of the binding), and by 0.2 eV at most. The tops of 34 fastest reactions moved by 0.11 eV (11% of the barrier): four were lower by 0.1 to 0.5 eV, and three were higher, the worst by 0.8 and 1.2 eV. Once a slower reaction's top fell by 0.5 eV, which made it the fastest. Both searches share their potentials and their rules for sites, so they can miss the same path.", "Outside the rates, energies are electronic ones, extrapolated to no smearing, with no zero-point, thermal or entropy terms and no spin–orbit coupling. They hold for this slab and coverage, and the slab's size wasn't varied for this case.", "The face is one ideal slab, without steps, defects or impurities other than any that its description names, and it carries one such molecule in each cell.", "These are calculated steps on ideal slabs, and no forecast of whether or where a film grows, even where the methods agree. A rule that we built on such steps called 22 of 50 published cases of selective deposition rightly (44%), where always saying “no selectivity” gets 25.", "Our H-terminated Ge(100) is taken to keep all its H, but a dimer's loss of H₂ costs only 1.3 eV on average in r²SCAN+rVV10. So a hot face has some bare dimers, whose reactions are left out, and can outweigh those that are given."], "binding": {"value": {"quantity": "adsorption energy, which is negative where it binds. With its sign turned it's the barrier to desorption, if none lies in the way of adsorption", "eV": {"r²SCAN+rVV10": -0.21, "HSE06-D3(BJ)": -0.32, "optB88-vdW": -0.26, "rev-vdW-DF2": -0.19, "ωB97M-V": -0.28}, "agreement": "The slab's 5 methods with dispersion agree on the sign, and span 0.13 eV, or 62% of r²SCAN+rVV10's value."}, "relaxed_poses_above_the_lowest_in_r²SCAN+rVV10_eV": "0.00, 0.00, 0.01, 0.06, 0.06, 0.06. These are the relaxations' own energies, before any search for a lower magnetic state.", "held_by": "no bond or hydrogen bond, going by distances", "shortest_distances_Å": {"its Si to the face's H": 2.99}, "states": {"the surface alone": {"bonded_neighbours_Å": {"H73": "Ge49 1.54", "H78": "Ge54 1.54"}, "loewdin_charges_e": {"H73": -0.02, "H78": -0.02, "mean of all atoms": 0.03}, "gap_eV": {"r²SCAN+rVV10": 1.39, "HSE06-D3(BJ)": 1.79}, "band_edges_from_the_vacuum_eV": {"r²SCAN+rVV10": {"highest_filled": -4.93, "lowest_empty": -3.54}, "HSE06-D3(BJ)": {"highest_filled": -5.11, "lowest_empty": -3.32}}, "dipole_e_Å": -0.01}, "the free molecule": {"bonded_neighbours_Å": {"Si81": "H82 1.48, H84 1.48, H83 1.48, H85 1.48"}, "loewdin_charges_e": {"Si81": 0.56, "mean of all atoms": 0.05}, "homo_lumo_gap_eV": {"r²SCAN+rVV10": 8.81, "HSE06-D3(BJ)": 9.02}}, "the bound molecule": {"bonded_neighbours_Å": {"H73": "Ge49 1.54", "H78": "Ge54 1.54", "Si81": "H83 1.48, H85 1.48, H84 1.48, H82 1.49"}, "loewdin_charges_e": {"H73": -0.03, "H78": -0.03, "Si81": 0.53, "mean of all atoms": 0.03}, "gap_eV": {"r²SCAN+rVV10": 1.39, "HSE06-D3(BJ)": 1.79}, "dipole_e_Å": -0.01}}, "vibrations": {"method": "r²SCAN+rVV10, harmonic, with imaginary wavenumbers written as negative", "moving_atoms": "H4Si", "zero_point_energy_less_the_reactants_eV": 0.04, "wavenumbers_per_cm": [2238, 2234, 2228, 2211, 969, 964, 900, 894, 892, 206, 164, 158, 54, 47, 41]}, "positions_Å": "Ge49 6.20 5.11 15.26; Ge54 2.29 9.03 15.26; H73 5.85 5.48 16.71; H78 2.65 8.68 16.71; Si81 3.18 6.00 17.94; H82 2.98 5.81 16.48; H83 4.21 7.04 18.17; H84 3.62 4.72 18.55; H85 1.90 6.43 18.55"}, "reactions": [{"sort": "exchange of its H with the face's Ge–H", "equation": "Ge–H* + SiH₄ → Ge–SiH₃* + H₂", "reacting_bonds": {"where_the_path's_search_began": "at a GeH bonded to three Ge, with that group's own hydrogen", "bonds_to_form": ["H73–H83", "Si81–Ge49"], "bonds_to_break": ["Ge49–H73", "Si81–H83"]}, "outcome": "One saddle was found on the path.", "doubts": ["Some of these results are doubtful; see the notes after them."], "clusters": "A value “on a cluster” is the slab's in ωB97M-V, plus the named method's less ωB97M-V's on H18Ge5Si, which is cut from each structure around the reacting atoms, with H on its 11 cut bonds. A gas is its own cluster. Those runs are the DFT code's, all-electron and scalar-relativistic, with the functionals in x2c-TZVPPall with added diffuse functions, and with no counterpoise correction. CCSD(T) is on restricted Hartree–Fock orbitals, with a frozen core and frozen natural orbitals, in x2c-TZVPPall, and MP2 adds the step to x2c-QZVPPall with diffuse functions, without extrapolating. Whatever the cluster leaves out, such as most of a molecule's binding by dispersion, stays the hybrid's. As a test of the cut, the change from r²SCAN+rVV10 to ωB97M-V in the barrier differs by 0.09 eV between cluster and slab, or 5% of that value.", "values": [{"quantity": "barrier, from the bound molecule to the highest saddle", "eV": {"r²SCAN+rVV10": 1.82, "HSE06-D3(BJ)": 1.83, "optB88-vdW": 1.57, "rev-vdW-DF2": 1.55, "ωB97M-V": 2.24}, "agreement": "The slab's 5 methods with dispersion span 0.69 eV, or 38% of r²SCAN+rVV10's value."}, {"quantity": "energy of the highest saddle, from the reactants apart", "eV": {"r²SCAN+rVV10": 1.61, "CCSD(T) on a cluster": 2.04, "HSE06-D3(BJ)": 1.51, "optB88-vdW": 1.31, "rev-vdW-DF2": 1.35, "ωB97M-V": 1.96}, "agreement": "The slab's 5 methods with dispersion agree on the sign, and span 0.65 eV, or 40% of r²SCAN+rVV10's value."}, {"quantity": "reaction energy with all the products on the surface, from the reactants apart", "eV": {"r²SCAN+rVV10": -0.32, "CCSD(T) on a cluster": -0.32, "HSE06-D3(BJ)": -0.44, "optB88-vdW": -0.42, "rev-vdW-DF2": -0.36, "ωB97M-V": -0.28}, "agreement": "The slab's 5 methods with dispersion agree on the sign, and span 0.16 eV, or 50% of r²SCAN+rVV10's value."}, {"quantity": "reaction energy with the by-product in the gas, from the reactants apart", "eV": {"r²SCAN+rVV10": -0.3, "CCSD(T) on a cluster": -0.28, "HSE06-D3(BJ)": -0.39, "optB88-vdW": -0.37, "rev-vdW-DF2": -0.33, "ωB97M-V": -0.23}, "agreement": "The slab's 5 methods with dispersion agree on the sign, and span 0.16 eV, or 53% of r²SCAN+rVV10's value."}, {"quantity": "desorption energy of the by-product, which includes the surface's relaxation afterwards, with no barrier searched for", "eV": {"r²SCAN+rVV10": 0.02, "CCSD(T) on a cluster": 0.04, "HSE06-D3(BJ)": 0.05, "optB88-vdW": 0.05, "rev-vdW-DF2": 0.03, "ωB97M-V": 0.04}, "agreement": "The slab's 5 methods with dispersion agree on the sign, and span 0.03 eV."}], "notes": ["Where two minima follow each other on the path, the saddle between them wasn't located. They can differ in conformation or in bonding."], "states": [{"state": "the path's start", "is": "a minimum", "energy_eV": -0.21, "lengths_Å": {"H73–H83": 2.98, "Si81–Ge49": 4.13, "Ge49–H73": 1.54, "Si81–H83": 1.48}, "bonded_neighbours_Å": {"Ge49": "H73 1.54, Ge41 2.45, Ge42 2.45, Ge52 2.49", "H73": "Ge49 1.54", "Si81": "H84 1.48, H82 1.48, H83 1.48, H85 1.49", "H83": "Si81 1.48"}, "loewdin_charges_e": {"Ge49": 0.1, "H73": -0.03, "Si81": 0.53, "H83": -0.07, "mean of all atoms": 0.03}, "gap_eV": {"r²SCAN+rVV10": 1.39, "HSE06-D3(BJ)": 1.79}, "dipole_e_Å": -0.01}, {"state": "the saddle", "is": "a saddle", "energy_eV": 1.61, "lengths_Å": {"H73–H83": 0.83, "Si81–Ge49": 3.78, "Ge49–H73": 2.19, "Si81–H83": 1.93}, "angles_deg": {"Ge49–H73–H83": 170, "Si81–H83–H73": 105, "H73–Ge49–Si81": 33, "H83–Si81–Ge49": 52}, "imaginary_wavenumber_per_cm": 398, "bonded_neighbours_Å": {"Ge49": "Ge41 2.50, Ge42 2.50, Ge52 2.54", "H73": "H83 0.83", "Si81": "H84 1.47, H85 1.47, H82 1.48, H78 1.66", "H83": "H73 0.83"}, "loewdin_charges_e": {"Ge49": -0.17, "H73": 0.09, "Si81": 0.65, "H83": -0.01, "mean of all atoms": 0.03}, "gap_eV": {"r²SCAN+rVV10": 1.36, "HSE06-D3(BJ)": 1.75}, "dipole_e_Å": 0.25, "other_bonds_since_the_reactants": "H78–Si81 formed"}, {"state": "intermediate 1", "is": "a minimum", "energy_eV": 1.38, "lengths_Å": {"H73–H83": 0.75, "Si81–Ge49": 4.05, "Ge49–H73": 3.24, "Si81–H83": 3.05}, "other_bonds_since_the_reactants": "H78–Si81 formed, and Ge54–H78 parted"}, {"state": "the path's end", "is": "a minimum", "energy_eV": -0.32, "lengths_Å": {"H73–H83": 0.74, "Si81–Ge49": 2.38, "Ge49–H73": 3.89, "Si81–H83": 3.62}, "bonded_neighbours_Å": {"Ge49": "Si81 2.38, Ge42 2.45, Ge41 2.45, Ge52 2.50", "H73": "H83 0.74", "Si81": "H85 1.48, H82 1.48, H84 1.49, Ge49 2.38", "H83": "H73 0.74"}, "loewdin_charges_e": {"Ge49": -0.03, "H73": 0.02, "Si81": 0.43, "H83": 0.05, "mean of all atoms": 0.03}, "gap_eV": {"r²SCAN+rVV10": 1.38, "HSE06-D3(BJ)": 1.78}, "dipole_e_Å": 0.02}, {"state": "the surface after the step", "is": "a minimum", "lengths_Å": {"Si81–Ge49": 2.37}, "bonded_neighbours_Å": {"Ge49": "Si81 2.37, Ge42 2.45, Ge41 2.45, Ge52 2.50", "Si81": "H85 1.48, H82 1.48, H84 1.49, Ge49 2.37"}, "loewdin_charges_e": {"Ge49": -0.03, "Si81": 0.44, "mean of all atoms": 0.03}, "gap_eV": {"r²SCAN+rVV10": 1.39, "HSE06-D3(BJ)": 1.79}, "band_edges_from_the_vacuum_eV": {"r²SCAN+rVV10": {"highest_filled": -4.92, "lowest_empty": -3.53}, "HSE06-D3(BJ)": {"highest_filled": -5.11, "lowest_empty": -3.32}}, "dipole_e_Å": 0.0}, {"state": "the leaving gas", "is": "a molecule of H₂", "lengths_Å": {"H73–H83": 0.74}, "bonded_neighbours_Å": {"H73": "H83 0.74", "H83": "H73 0.74"}, "loewdin_charges_e": {"H73": 0.04, "H83": 0.04, "mean of all atoms": 0.04}, "homo_lumo_gap_eV": {"r²SCAN+rVV10": 10.91, "HSE06-D3(BJ)": 11.49}}], "vibrations_at_its_top": {"method": "r²SCAN+rVV10, harmonic, with imaginary wavenumbers written as negative", "moving_atoms": "H6GeSi", "zero_point_energy_less_the_reactants_eV": 0.02, "wavenumbers_per_cm": [2930, 2288, 2269, 2215, 1566, 1067, 1053, 922, 888, 862, 832, 820, 635, 620, 531, 281, 208, 208, 185, 128, 113, 105, 50, -408]}, "positions_Å": {"the saddle": "Ge41 4.42 4.22 14.06; Ge42 7.09 6.89 14.06; Ge49 6.12 5.20 15.61; Ge52 7.90 3.41 15.31; H73 5.34 5.98 17.51; H78 2.64 8.67 16.67; Si81 3.73 7.59 17.31; H82 3.37 7.95 18.70; H83 4.96 6.36 18.14; H84 4.93 8.18 16.70; H85 3.14 6.38 16.71", "the surface after the step": "Ge41 4.33 4.16 14.00; Ge42 7.15 6.98 14.00; Ge49 6.18 5.13 15.28; Ge52 7.95 3.37 15.26; Si81 5.63 5.72 17.51; H82 6.86 6.14 18.24; H84 4.66 6.84 17.52; H85 5.03 4.55 18.21"}, "notes_on_the_results": {"doubts": ["By intermediate 1, Ge54–H78 parted too. The energies include that."]}}, {"sort": "scission of its Si–H bond", "equation": "SiH₄ → SiH₃* + H*", "reacting_bonds": {"where_the_path's_search_began": "with the molecule's Si brought to a GeH bonded to three Ge, and its H to a GeH bonded to three Ge, across the bond between those", "bonds_to_form": ["Si81–Ge49", "H82–Ge52"], "bonds_to_break": ["Si81–H82"], "bonds_free_to_break_or_stay": ["Ge49–Ge52"]}, "outcome": "One saddle was found on the path.", "clusters": "A value “on a cluster” is the slab's in HSE06-D3(BJ), plus the named method's less HSE06-D3(BJ)'s on H18Ge9Si, which is cut from each structure around the reacting atoms, with H on its 12 cut bonds. A gas is its own cluster. Those runs are the DFT code's, all-electron and scalar-relativistic, with the functionals in x2c-TZVPPall with added diffuse functions, and with no counterpoise correction. Whatever the cluster leaves out, such as most of a molecule's binding by dispersion, stays the hybrid's. As a test of the cut, the change from r²SCAN+rVV10 to HSE06-D3(BJ) in the barrier differs by 0.00 eV between cluster and slab, or 0% of that value.", "values": [{"quantity": "barrier, from the bound molecule to the highest saddle", "eV": {"r²SCAN+rVV10": 1.96, "HSE06-D3(BJ)": 1.98, "optB88-vdW": 1.66, "rev-vdW-DF2": 1.69}, "agreement": "The slab's 4 methods with dispersion span 0.32 eV, or 16% of r²SCAN+rVV10's value."}, {"quantity": "energy of the highest saddle, from the reactants apart", "eV": {"r²SCAN+rVV10": 1.75, "HSE06-D3(BJ)": 1.67, "optB88-vdW": 1.4, "rev-vdW-DF2": 1.5, "ωB97M-V on a cluster": 1.78}, "agreement": "The slab's 4 methods with dispersion agree on the sign, and span 0.35 eV, or 20% of r²SCAN+rVV10's value."}, {"quantity": "reaction energy with all the products on the surface, from the reactants apart", "eV": {"r²SCAN+rVV10": -0.16, "HSE06-D3(BJ)": -0.27, "optB88-vdW": -0.16, "rev-vdW-DF2": -0.09, "ωB97M-V on a cluster": -0.2}, "agreement": "The slab's 4 methods with dispersion agree on the sign, and span 0.18 eV, or 113% of r²SCAN+rVV10's value."}], "states": [{"state": "the saddle", "is": "a saddle", "energy_eV": 1.75, "lengths_Å": {"Si81–Ge49": 3.46, "H82–Ge52": 1.93, "Si81–H82": 1.52, "Ge49–Ge52": 3.63}, "angles_deg": {"H82–Si81–Ge49": 71, "Ge52–Ge49–Si81": 55, "Si81–H82–Ge52": 141, "Ge49–Ge52–H82": 65}, "imaginary_wavenumber_per_cm": 133, "bonded_neighbours_Å": {"Ge49": "H73 1.57, Ge42 2.46, Ge41 2.46", "Ge52": "H76 1.56, H82 1.93, Ge45 2.42, Ge44 2.43", "Si81": "H84 1.47, H85 1.48, H83 1.49, H82 1.52", "H82": "Si81 1.52, Ge52 1.93"}, "loewdin_charges_e": {"Ge49": -0.2, "Ge52": 0.31, "Si81": 0.65, "H82": -0.1, "mean of all atoms": 0.03}, "gap_eV": {"r²SCAN+rVV10": 0.9, "HSE06-D3(BJ)": 1.3}, "dipole_e_Å": 0.22}, {"state": "the path's end", "is": "a minimum", "energy_eV": -0.16, "lengths_Å": {"Si81–Ge49": 2.38, "H82–Ge52": 1.53, "Si81–H82": 2.66, "Ge49–Ge52": 4.27}, "bonded_neighbours_Å": {"Ge49": "H73 1.55, Si81 2.38, Ge42 2.45, Ge41 2.45", "Ge52": "H82 1.53, H76 1.54, Ge44 2.43, Ge45 2.43", "Si81": "H84 1.48, H83 1.48, H85 1.49, Ge49 2.38", "H82": "Ge52 1.53"}, "loewdin_charges_e": {"Ge49": 0.03, "Ge52": 0.18, "Si81": 0.43, "H82": -0.06, "mean of all atoms": 0.03}, "gap_eV": {"r²SCAN+rVV10": 1.49, "HSE06-D3(BJ)": 1.89}, "dipole_e_Å": 0.0}]}], "rates": {"about": "Rates are by transition-state theory, from each named method's energies on r²SCAN+rVV10's structures, with a value for each temperature. The spread is the range of the methods' logarithms. rev-vdW-DF2 and optB88-vdW are close kin, so their agreement shows little. Gases are ideal, with their translation, rigid rotation, symmetry number and spin. Calculated vibrations are r²SCAN+rVV10's harmonic ones, of the whole molecule and of the surface's light atoms that it engages. A small imaginary one counts as real, and any under 50 cm⁻¹ is raised to that. Estimated vibrations come from a rule of ours, which turns a gas's rigid motions into soft vibrations and is fitted to calculated ones, so their prefactors are only typical ones. On 919 calculated states, most of them outside that fit, it misses the free energy's thermal part by 12% on average (about 13-fold in a rate at 280 °C), and by far more with bulky ligands, so it's shifted to match a like calculated state where there is one. Every site is taken to cover 0.2 nm², to match the calculated one, to ignore its neighbours and to trap each molecule that strikes it while it's empty. Desorption follows from that by detailed balance. “At once” marks a constant over kT/h, about 10¹³ s⁻¹, where this theory fails and no spread is given. A reaction's rate is how fast an unreacted site is converted for good, if that were its only reaction. A product can fall back until its by-product leaves, or until a further step uses it up, which is assumed to take a second. Only the time that a site spends unreacted is counted, so a rate can exceed that step's. The rate includes the wait for a molecule, so it can't exceed the collisions, and methods that all reach that limit may still differ on the barrier. Tunnelling, other conformers and a weakly bound molecule's free gliding are left out, so the spread isn't the whole error. These are single steps on an ideal face, and not rates of growth.", "celsius": [150, 250, 350, 450], "gas_pressure_Pa": 10, "log10_collisions_with_a_site_per_second": [4.7, 4.6, 4.6, 4.5], "the_whole_molecule": {"vibrations": "calculated", "entropy_of_adsorption_J_per_mol_K_at_250_C_and_1_bar": -103, "desorption": {"log10_prefactor_per_second_at_250_C": 13.8, "arrhenius_activation_energy_eV_at_250_C": {"r²SCAN+rVV10": 0.1, "rev-vdW-DF2": 0.08, "optB88-vdW": 0.15, "HSE06-D3(BJ)": 0.21, "ωB97M-V": 0.17}, "log10_rate_constant_per_second": {"r²SCAN+rVV10": [12.6, 12.9, 13.0, 13.1], "rev-vdW-DF2": [12.8, 13.0, "at once", 13.2], "optB88-vdW": [12.0, 12.3, 12.6, 12.7], "HSE06-D3(BJ)": [11.3, 11.8, 12.1, 12.3], "ωB97M-V": [11.7, 12.1, 12.4, 12.5], "spread": [1.5, 1.2, null, 0.9]}}, "log10_share_of_sites_taken_if_it_did_not_react": {"r²SCAN+rVV10": [-8.0, -8.3, -8.4, -8.5], "rev-vdW-DF2": [-8.1, -8.4, -8.5, -8.6], "optB88-vdW": [-7.3, -7.7, -8.0, -8.2], "HSE06-D3(BJ)": [-6.7, -7.2, -7.5, -7.8], "ωB97M-V": [-7.1, -7.5, -7.8, -8.0], "spread": [1.4, 1.2, 1.0, 0.8]}}, "reactions": [{"equation": "Ge–H* + SiH₄ → Ge–SiH₃* + H₂", "vibrations": "calculated", "over_its_transition_state_from_the_bound_molecule": {"log10_prefactor_per_second_at_250_C": 11.8, "arrhenius_activation_energy_eV_at_250_C": {"r²SCAN+rVV10": 1.8, "rev-vdW-DF2": 1.52, "optB88-vdW": 1.54, "HSE06-D3(BJ)": 1.8, "ωB97M-V": 2.22}, "log10_rate_constant_per_second": {"r²SCAN+rVV10": [-9.6, -5.5, -2.7, -0.7], "rev-vdW-DF2": [-6.3, -2.9, -0.5, 1.2], "optB88-vdW": [-6.6, -3.1, -0.7, 1.1], "HSE06-D3(BJ)": [-9.7, -5.6, -2.8, -0.8], "ωB97M-V": [-14.7, -9.6, -6.2, -3.7], "spread": [8.4, 6.7, 5.7, 4.9]}}, "log10_reverse_rate_constant_per_second": {"r²SCAN+rVV10": [-13.9, -9.6, -6.6, -4.5], "rev-vdW-DF2": [-11.3, -7.5, -4.9, -3.0], "optB88-vdW": [-11.4, -7.6, -4.9, -3.1], "HSE06-D3(BJ)": [-14.2, -9.8, -6.8, -4.7], "ωB97M-V": [-17.6, -12.5, -9.1, -6.7], "spread": [6.3, 5.0, 4.2, 3.7]}, "desorption_of_its_by_product": {"log10_prefactor_per_second_at_250_C": 11.6, "log10_rate_constant_per_second": {"r²SCAN+rVV10": [12.4, 12.3, 12.1, 12.0], "rev-vdW-DF2": [12.3, 12.2, 12.1, 12.0], "optB88-vdW": [12.1, 12.0, 11.9, 11.9], "HSE06-D3(BJ)": [12.1, 12.0, 11.9, 11.9], "ωB97M-V": [12.2, 12.1, 12.0, 11.9], "spread": [0.3, 0.3, 0.2, 0.1]}}, "log10_chance_that_a_colliding_molecule_reacts_before_it_leaves": {"r²SCAN+rVV10": [-22.2, -18.4, -15.7, -13.8], "rev-vdW-DF2": [-19.1, -15.9, -13.6, -12.0], "optB88-vdW": [-18.6, -15.4, -13.2, -11.6], "HSE06-D3(BJ)": [-21.0, -17.4, -14.9, -13.1], "ωB97M-V": [-26.4, -21.7, -18.5, -16.2], "spread": [7.8, 6.3, 5.3, 4.6]}, "log10_rate_per_site_per_second_if_it_were_the_only_reaction": {"r²SCAN+rVV10": [-17.6, -13.8, -11.1, -9.2], "rev-vdW-DF2": [-14.5, -11.3, -9.1, -7.4], "optB88-vdW": [-13.9, -10.8, -8.7, -7.1], "HSE06-D3(BJ)": [-16.3, -12.8, -10.3, -8.5], "ωB97M-V": [-21.7, -17.1, -14.0, -11.7], "spread": [7.8, 6.3, 5.3, 4.6]}}, {"equation": "SiH₄ → SiH₃* + H*", "note": "By r²SCAN+rVV10 at 450 °C its product mostly falls back, so its rate rests on the assumed further step, and would be higher if that is quicker.", "vibrations": "calculated and estimated", "over_its_transition_state_from_the_bound_molecule": {"log10_prefactor_per_second_at_250_C": 12.6, "log10_rate_constant_per_second": {"r²SCAN+rVV10": [-10.3, -5.9, -3.0, -0.8], "rev-vdW-DF2": [-7.1, -3.4, -0.8, 1.1], "optB88-vdW": [-6.7, -3.0, -0.5, 1.3], "HSE06-D3(BJ)": [-10.6, -6.2, -3.1, -1.0], "spread": [3.9, 3.2, 2.6, 2.3]}}, "log10_rate_per_site_per_second_if_it_were_the_only_reaction": {"r²SCAN+rVV10": [-18.3, -14.2, -11.4, -9.9], "rev-vdW-DF2": [-15.3, -11.8, -10.2, -10.2], "optB88-vdW": [-14.1, -10.8, -9.6, -9.7], "HSE06-D3(BJ)": [-17.3, -13.4, -10.7, -9.1], "spread": [4.2, 3.4, 1.8, 1.1]}}]}, "run_times": ["placing of the adsorbate's starts, by geometry alone: 2 s on 4 vCPUs (AMD EPYC).", "relaxations with a learned potential, and not DFT, 2 runs (85 atoms): 2 to 9 s each on one shared H100.", "anneals by molecular dynamics, and relaxations with a learned potential, and not DFT, 3 runs (83 to 85 atoms): 29 to 45 s each on one shared H100.", "search for poses with the learned potential PET-MAD-S 1.6.0 and D3 (85 atoms): 897 s on 16 vCPUs (AMD EPYC).", "r²SCAN+rVV10 relaxation, with the learned potential PET-MAD choosing the steps, 12 runs (80 to 85 atoms): 50 to 184 s each on 16 vCPUs (AMD EPYC, Intel Xeon).", "r²SCAN+rVV10 single point, with a search for lower electronic states, 14 runs (80 to 85 atoms): 91 to 327 s each on 16 vCPUs (AMD EPYC, Intel Xeon).", "r²SCAN+rVV10 relaxation of a molecule in the DFT code, with the learned potential PET-MAD choosing the steps, 2 runs (2 to 5 atoms): 15 to 40 s each on 8 vCPUs (AMD EPYC, Intel Xeon).", "r²SCAN+rVV10 single point of a molecule in the DFT code, with a search for lower electronic states, 2 runs (2 to 5 atoms): 26 to 54 s each on 8 vCPUs (AMD EPYC, Intel Xeon).", "search for the step's paths with the learned potential PET-MAD and D3(BJ), 2 runs (85 atoms): 2,208 to 2,526 s each on 16 vCPUs (Intel Xeon).", "first guesses at the step's saddles with the learned potential PET-MAD and D3(BJ), 2 runs (85 atoms): 137 to 272 s each on 16 vCPUs (Intel Xeon).", "searches for saddles and their ends with a learned potential, and not DFT, 6 runs (85 atoms): 18 to 223 s each on one shared H100.", "turning groups about their bonds, with no energies, 2 runs: 3 s each on 4 vCPUs (AMD EPYC).", "checks of the proposed structures with the learned potential PET-MAD and D3(BJ), 2 runs (85 atoms): 67 to 123 s each on 8 vCPUs (AMD EPYC).", "r²SCAN+rVV10 search for saddles and their ends in the DFT code, with the learned potential PET-MAD choosing the steps, 2 runs (85 atoms): 989 to 1,208 s each on 32 vCPUs (AMD EPYC).", "rev-vdW-DF2 single point of a molecule in the DFT code, with a search for lower electronic states, 2 runs (2 to 5 atoms): 15 to 30 s each on 8 vCPUs (AMD EPYC, Intel Xeon).", "optB88-vdW single point of a molecule in the DFT code, with a search for lower electronic states, 2 runs (2 to 5 atoms): 15 to 40 s each on 8 vCPUs (AMD EPYC, Intel Xeon).", "HSE06-D3(BJ) single point of a molecule in the DFT code, with a search for lower electronic states, 2 runs (2 to 5 atoms): 13 to 38 s each on 8 vCPUs (AMD EPYC, Intel Xeon).", "rev-vdW-DF2 single point, with a search for lower electronic states, 2 runs (80 to 85 atoms): 87 to 133 s each on 16 vCPUs (AMD EPYC, Intel Xeon).", "optB88-vdW single point, with a search for lower electronic states, 2 runs (80 to 85 atoms): 79 to 117 s each on 16 vCPUs (AMD EPYC).", "HSE06-D3(BJ) single point, with a search for lower electronic states, 2 runs (80 to 85 atoms): 822 to 1,658 s each on 16 vCPUs (Intel Xeon).", "rev-vdW-DF2 single points on 3 structures in the DFT code, with a search for lower electronic states (85 atoms): 879 s on 16 vCPUs (Intel Xeon).", "optB88-vdW single points on 3 structures in the DFT code, with a search for lower electronic states (85 atoms): 539 s on 16 vCPUs (Intel Xeon).", "HSE06-D3(BJ) single points on 3 structures in the DFT code, with a search for lower electronic states (85 atoms): 2,571 s on 16 vCPUs (Intel Xeon).", "ωB97M-V single point of a molecule in the DFT code, with a search for lower electronic states, 2 runs (2 to 5 atoms): 70 to 166 s each on 8 vCPUs (Intel Xeon).", "ωB97M-V single point, with a search for lower electronic states, 2 runs (80 to 85 atoms): 2,312 to 5,259 s each on 16 vCPUs (AMD EPYC, Intel Xeon).", "rev-vdW-DF2 single points on 4 structures in the DFT code, with a search for lower electronic states (85 atoms): 405 s on 16 vCPUs (Intel Xeon).", "optB88-vdW single points on 4 structures in the DFT code, with a search for lower electronic states (85 atoms): 425 s on 16 vCPUs (AMD EPYC).", "HSE06-D3(BJ) single points on 4 structures in the DFT code, with a search for lower electronic states (85 atoms): 2,371 s on 16 vCPUs (AMD EPYC).", "ωB97M-V single points on 4 structures in the DFT code, with a search for lower electronic states (85 atoms): 10,722 s on 16 vCPUs (AMD EPYC).", "r²SCAN+rVV10 force constants by finite differences in the DFT code, 8 runs (80 to 85 atoms): 265 to 1,679 s each on 16 vCPUs (AMD EPYC, Intel Xeon).", "r²SCAN+rVV10 force constants by finite differences in the DFT code, 2 runs (2 to 5 atoms): 51 to 64 s each on 8 vCPUs (AMD EPYC, Intel Xeon).", "single points of a molecule or a capped cluster in HSE06-D3(BJ), ωB97M-V, r²SCAN+rVV10, in a triple-zeta basis, in the DFT code, 8 runs (2 to 24 atoms): 5 to 71 s each on 8 vCPUs (AMD EPYC, Intel Xeon).", "CCSD(T) of a molecule or a capped cluster in a triple-zeta basis, with MP2 in a quadruple-zeta one, in the DFT code (19 atoms): 190 s on 16 vCPUs (Intel Xeon).", "CCSD(T) of a molecule or a capped cluster in a triple-zeta basis, with MP2 in a quadruple-zeta one, in the DFT code, 2 runs (2 to 5 atoms): 8 s each on 8 vCPUs (AMD EPYC, Intel Xeon).", "CCSD(T) of a molecule or a capped cluster in a triple-zeta basis, with MP2 in a quadruple-zeta one, in the DFT code, 4 runs (22 to 24 atoms): 62 to 94 s each on 32 vCPUs (AMD EPYC).", "single points of a molecule or a capped cluster in HSE06-D3(BJ), ωB97M-V, r²SCAN+rVV10, in a triple-zeta basis, in the DFT code, 3 runs (28 atoms): 33 to 72 s each on 16 vCPUs (AMD EPYC, Intel Xeon)."]}